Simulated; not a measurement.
{"material": "amorphous Ta₇₆Ga₁₃Nb₁₁ oxide", "family": "optical oxide films and glasses", "design": {"base": "Ta", "second": "Ga", "second_percent": 13, "third": "Nb", "third_percent": 11, "fourth": null, "fourth_percent": 0}, "nominal_atomic_percent": {"Ga": 3.86, "Nb": 3.26, "O": 70.33, "Ta": 22.55}, "method": "One cell of this glass, which learned potentials quenched from the melt and DFT then relaxed. One cell's values scatter about the glass's. Springs kept the hot anions from pairing. So fast a quench leaves more disorder than a real glass has, and the composition may really crystallise or unmix. VASP then calculated the cells in r²SCAN+rVV10 at one k-point, without spin. A cell counts as relaxed if no force is over 0.15 eV/Å. A learned potential proposes how the ions follow a strain or a field, and directions in which it slides are pinned. That can leave one cell's modulus a fifth too high. The moduli are Voigt's averages, an upper bound. Neighbours are counted within 1.32 times the cation's usual distance to its three nearest anions, and their means are over the cations. The mean bond length averages each kind of bond's median. The formation energy is from the elements' crystals and molecules, whose runs had their own cutoff and k-meshes, with no correction. The electrons' responses are plain r²SCAN's. The spectrum is of independent electrons on a finer mesh, with the empty bands raised by HSE06's shift. Tauc's line is fitted where α is 30,000 to 200,000 per cm, and no gap is given where it ends well below the cells' lowest transitions. The index is at 633 nm, from ε∞ in a finite field, with that spectrum's dispersion.", "check_against_measurements": {"summary": "Against measurements on dense films and bulk glasses of oxides and oxynitrides, this method's mean error, and its root-mean-square error in a change, were: density 1% low and 5% (45 cases); Young's modulus 18% low and 21% (29 cases); index 1% high and 3% (34 cases); dielectric constant κ 3% low and 37% (76 cases); Tauc gap 13% low and 23% (31 cases, and 1 with no value). Over amorphous materials of all sorts, they were 1% high and 2% for 50 bond lengths, and 1% high and 13% for 53 coordination numbers. No formation energy or thermal conductivity was compared.", "properties": {"density": {"bar": "met", "least_change_taken_as_resolved": "12%"}, "Young's modulus": {"bar": "missed, with an error in a change of 21% (23% among films), against a bar of 11% and 64% for predicting no change", "least_change_taken_as_resolved": "26%"}, "refractive index": {"bar": "missed, with an error in a change of 4.1% among films, against a bar of 3.5% and 19% for predicting no change", "least_change_taken_as_resolved": "7%"}, "dielectric constant κ": {"bar": "missed, with an error in a change of 37% (45% among films), against a bar of 15% and 90% for predicting no change", "least_change_taken_as_resolved": "57%"}, "Tauc gap": {"bar": "missed, with an error in a change of 23%, against a bar of 9% and 39% for predicting no change", "least_change_taken_as_resolved": "26%"}, "mean bond length": {"bar": "missed, with an error in a change of 2.7% among films, against a bar of 2% and 22% for predicting no change", "least_change_taken_as_resolved": "4%"}, "mean coordination number": {"bar": "missed, with an error in a change of 13% (15% among films), against a bar of 10% and 69% for predicting no change", "least_change_taken_as_resolved": "17%"}}}, "atoms_in_the_cell": {"Ga": 3, "Nb": 4, "O": 72, "Ta": 23}, "density_g_per_cm3": 6.811, "youngs_modulus_gpa": 67.947, "mean_coordination": 5.5, "mean_bond_length_angstrom": 1.953, "formation_energy_ev_per_atom": -2.906, "bulk_modulus_gpa": 64.9, "shear_modulus_gpa": 25.63, "failures": [], "structure_from_the_learned_potential": {"cubic_cell_side_angstrom": 11.404, "positions_angstrom": {"Ga": [[0.736, 9.837, 2.799], [9.746, 7.228, 5.411], [8.082, 1.472, 4.239]], "Nb": [[5.576, 9.053, 2.982], [8.658, 3.593, 8.802], [7.374, 9.551, 11.363], [3.583, 7.36, 0.786]], "O": [[0.307, 1.327, 0.984], [6.888, 9.581, 4.32], [0.797, 9.781, 6.58], [0.012, 9.27, 9.651], [2.065, 2.691, 6.04], [4.823, 1.543, 5.296], [0.781, 5.926, 2.553], [0.66, 3.137, 3.16], [6.776, 11.327, 0.261], [7.403, 5.079, 2.273], [11.095, 6.45, 10.125], [8.999, 8.3, 8.617], [2.198, 6.477, 11.403], [0.678, 4.424, 8.003], [4.437, 4.768, 10.476], [9.174, 11.349, 4.293], [4.567, 3.603, 6.673], [7.831, 6.588, 11.237], [5.025, 1.898, 10.641], [7.726, 10.65, 9.461], [4.223, 0.631, 1.505], [2.238, 0.404, 10.696], [3.003, 8.086, 2.478], [7.351, 9.28, 1.95], [3.265, 8.962, 7.817], [2.443, 3.283, 0.748], [2.46, 7.466, 5.418], [1.998, 10.48, 1.688], [1.045, 1.596, 8.461], [5.204, 4.453, 4.275], [0.734, 8.127, 3.638], [1.451, 7.2, 8.542], [6.512, 8.364, 10.142], [10.968, 3.858, 5.637], [9.142, 9.419, 11.178], [9.369, 5.384, 8.125], [6.837, 4.39, 11.103], [10.276, 9.457, 2.438], [5.176, 3.738, 1.693], [5.724, 0.96, 8.147], [9.746, 9.147, 5.243], [4.488, 10.47, 3.703], [5.541, 7.282, 3.47], [8.102, 7.032, 6.202], [3.572, 5.801, 2.331], [4.375, 7.287, 10.017], [6.676, 6.07, 8.674], [4.808, 9.284, 1.142], [0.323, 3.103, 10.629], [4.69, 10.484, 10.046], [2.563, 5.002, 4.616], [7.803, 2.018, 9.81], [9.97, 2.691, 8.009], [9.879, 10.675, 7.504], [10.193, 3.963, 1.619], [9.769, 6.39, 1.209], [6.59, 1.182, 3.174], [0.271, 8.126, 0.921], [10.304, 5.931, 4.123], [9.279, 4.155, 10.517], [5.391, 6.592, 0.896], [11.198, 7.1, 6.663], [8.921, 7.675, 3.504], [2.66, 8.915, 11.036], [9.056, 2.932, 3.831], [6.005, 8.696, 7.657], [7.058, 3.527, 7.778], [11.019, 1.241, 6.068], [10.393, 0.344, 10.055], [7.437, 1.67, 5.894], [3.487, 2.383, 3.445], [0.545, 10.933, 4.213]], "Ta": [[4.769, 0.945, 3.393], [5.959, 2.256, 6.828], [4.709, 8.878, 9.084], [9.682, 10.123, 9.239], [3.308, 10.736, 0.439], [4.238, 3.331, 0.172], [8.552, 4.997, 0.654], [11.152, 5.971, 8.292], [0.9, 7.873, 10.625], [2.21, 6.609, 3.566], [1.733, 8.227, 6.933], [8.655, 9.568, 3.593], [0.44, 2.704, 6.982], [7.507, 7.537, 7.857], [10.539, 4.011, 3.839], [10.813, 10.842, 5.675], [3.545, 3.434, 5.064], [5.572, 5.356, 2.738], [10.644, 7.338, 2.49], [6.48, 0.797, 9.952], [6.104, 6.04, 10.525], [0.536, 3.103, 1.21], [0.576, 1.288, 10.261]]}}, "structure_relaxed_by_dft": {"cubic_cell_side_angstrom": 11.285, "positions_angstrom": {"Ga": [[0.698, 9.851, 2.664], [9.574, 7.188, 5.361], [7.977, 1.533, 4.169]], "Nb": [[5.375, 8.868, 2.945], [8.516, 3.531, 8.857], [7.313, 9.288, 11.234], [3.618, 7.254, 0.734]], "O": [[0.314, 1.202, 1.03], [6.686, 9.469, 4.266], [0.738, 9.736, 6.42], [0.068, 9.227, 9.448], [1.976, 2.656, 5.999], [4.769, 1.537, 5.231], [0.846, 5.918, 2.515], [0.675, 3.069, 3.214], [6.756, 11.079, 0.271], [7.406, 4.991, 2.243], [10.907, 6.463, 10.057], [8.918, 8.191, 8.444], [2.154, 6.424, 0.054], [0.635, 4.349, 8.043], [4.441, 4.659, 10.491], [8.999, 11.25, 4.206], [4.45, 3.535, 6.699], [7.742, 6.593, 11.151], [5.019, 1.842, 10.437], [7.627, 10.411, 9.319], [4.193, 0.786, 1.391], [2.251, 0.384, 10.522], [3.3, 8.044, 2.572], [7.195, 9.045, 1.934], [3.103, 8.951, 7.781], [2.435, 3.217, 0.838], [2.449, 7.427, 5.399], [2.087, 10.331, 1.621], [0.939, 1.473, 8.352], [5.181, 4.332, 4.267], [0.838, 8.148, 3.538], [1.433, 7.088, 8.48], [6.424, 8.192, 9.905], [10.829, 3.963, 5.673], [9.074, 9.217, 11.045], [9.191, 5.318, 8.075], [6.946, 4.322, 10.831], [10.116, 9.401, 2.396], [5.231, 3.611, 1.691], [5.743, 0.816, 8.025], [9.571, 9.101, 5.185], [4.364, 10.396, 3.585], [5.583, 7.105, 3.529], [7.908, 6.965, 6.096], [3.583, 5.716, 2.301], [4.305, 7.121, 9.936], [6.528, 5.983, 8.501], [4.798, 9.153, 1.009], [0.363, 3.007, 10.565], [4.7, 10.402, 9.929], [2.542, 4.981, 4.603], [7.819, 1.899, 9.821], [9.79, 2.655, 7.967], [9.75, 10.661, 7.389], [10.15, 3.966, 1.646], [9.756, 6.407, 1.152], [6.525, 1.185, 3.087], [0.35, 8.182, 0.91], [10.291, 5.964, 4.091], [9.374, 4.122, 10.456], [5.402, 6.49, 0.903], [11.041, 7.062, 6.616], [8.811, 7.592, 3.466], [2.726, 8.834, 10.755], [8.969, 2.99, 3.817], [5.776, 8.6, 7.52], [6.888, 3.467, 7.867], [10.772, 1.338, 5.908], [10.187, 0.308, 10.027], [7.377, 1.785, 5.833], [3.372, 2.359, 3.406], [0.486, 10.957, 4.069]], "Ta": [[4.702, 0.968, 3.339], [5.883, 2.229, 6.815], [4.542, 8.773, 9.004], [9.57, 10.001, 9.082], [3.374, 10.658, 0.372], [4.221, 3.163, 0.237], [8.563, 4.996, 0.656], [10.968, 5.906, 8.244], [0.911, 7.832, 10.472], [2.267, 6.58, 3.556], [1.61, 8.167, 6.864], [8.451, 9.473, 3.522], [0.344, 2.682, 6.958], [7.328, 7.504, 7.752], [10.473, 4.029, 3.851], [10.635, 10.801, 5.535], [3.474, 3.37, 5.054], [5.571, 5.264, 2.748], [10.586, 7.332, 2.485], [6.455, 0.693, 9.845], [6.065, 5.949, 10.366], [0.564, 2.992, 1.262], [0.534, 1.194, 10.176]]}}, "run_times": ["melt and quench on the learned potential PET-MAD-S 1.6 (with VASP's single points, to correct its pressure), 6 runs (101 to 102 atoms): 7,483 to 10,038 s each on 4 vCPUs (AMD EPYC).", "r²SCAN+rVV10 relaxation in VASP, 6 runs (101 to 102 atoms): 703 to 3,863 s each on 16 vCPUs (AMD EPYC, Intel Xeon).", "r²SCAN response to a field in VASP, 4 runs (101 atoms): 1,977 to 4,253 s each on 16 vCPUs (AMD EPYC, Intel Xeon).", "r²SCAN+rVV10 force constants in VASP, 4 runs (101 atoms): 885 to 1,668 s each on 16 vCPUs (AMD EPYC, Intel Xeon).", "r²SCAN+rVV10 elastic constants in VASP, 6 runs (101 to 102 atoms): 2,184 to 3,249 s each on 16 vCPUs (AMD EPYC, Intel Xeon).", "HSE06 levels in VASP, 4 runs (101 atoms): 422 to 456 s each on 16 vCPUs (AMD EPYC, Intel Xeon).", "r²SCAN optical spectrum in VASP, 4 runs (101 atoms): 630 to 1,025 s each on 16 vCPUs (AMD EPYC, Intel Xeon)."]}